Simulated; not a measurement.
{"material": "amorphous SiO₂/largely crystalline HfO₂ with an oxide layer of 75% In and 25% Ge", "family": "dipole layers between amorphous silica and largely crystalline hafnia", "design": {"dopant": "Ge", "codopant": "In", "share": 75}, "added_cations_1e14_per_cm2": {"Ge": 1.81, "In": 5.44}, "method": "Learned potentials made this structure. NEP89 quenched the two films, and PET-MAD relaxed them, and then, with every mass set to 25 u, melted the middle of the stack at 5000 K, held it at 3200 K for 4.5 ps, cooled it to 1400 K in 9 ps and then to 100 K, and relaxed it. r²SCAN at 500 eV (PAW, Γ point, dipole correction) then relaxed it for up to 12 steps, towards 0.12 eV/Å. Atoms tagged 0 stayed where the potentials put them, and those tagged 2 moved as one body. The undoped stacks' and crystalline oxides' values were calculated beforehand in the DFT code, with the same PAW files. A threshold shift is the vacuum step of a blank, which is the same stack with a layer of HfO₂, less this stack's.", "check_against_measurements": "This method missed its check: for six elements, differences between mean shifts were 0.32 V off, where 0.25 was allowed and predicting no change gives 0.44. That supports a large change's direction, and not its size. The other quantities are unchecked. No measured shift was compared for Ge. No measured shift was compared for In.", "limits": "There is no silicon channel, gate metal or fixed charge, and the layer was put at the interface by hand. The potentials have no explicit long-range electrostatics. PET-MAD's energies favour large dipoles more than r²SCAN's do, so it probably exaggerates differences between layers. The slab's free faces can set its gap. The melt's height is fixed by an assumed volume for each oxide, which the added thickness mostly repeats.", "note": "This is one small glass. Its step scatters from glass to glass by 0.6 to 1.2 V, depending on the layer, so only the mean of many is a prediction. A state's shares are as the DFT code divides it among the atoms, and another division would give other shares.", "zero_of_the_shifts": "The blank only adds HfO₂ to HfO₂, which should shift nothing, yet its vacuum step lies 0.26 ± 0.05 V from that of the stack with no layer, for an unknown cause. So the zero of these shifts is unsure by about that much, and those from the blank were mostly more negative than the measured ones. This layer's mean shift is negative from the blank and positive from the stack with no layer, so the calculation doesn't show which way it moves a threshold.", "threshold_shift_of_all_cells_V": {"mean": -0.143, "standard_error": 0.076, "cells": 127, "mean_from_the_stack_with_no_layer": 0.118}, "r2SCAN": {"vacuum_step_hafnia_less_silica_eV": -2.191, "slab_gap_eV": 3.128, "highest_filled_state_shares": {"O": 0.96, "Si": 0.03, "Hf": 0.0, "In": 0.01, "Ge": 0.01}, "lowest_empty_state_shares": {"O": 0.57, "Si": 0.03, "Hf": 0.04, "In": 0.31, "Ge": 0.04}, "threshold_shift_V": 0.192, "largest_force_left_eV_per_angstrom": 0.114, "dopants": {"Ge": {"effective_coordination_number": 3.87, "oxygen_bond_angstrom": 1.762, "share_of_its_oxygens_on_Si": 0.14, "share_of_its_oxygens_on_Hf": 0.43}, "In": {"effective_coordination_number": 4.41, "oxygen_bond_angstrom": 2.1, "share_of_its_oxygens_on_Si": 0.37, "share_of_its_oxygens_on_Hf": 0.47}}, "Si_O_Si_bridges": 43, "oxygens_on_one_Si": 10, "O_O_bonds": 0}, "HSE06_on_that_structure": {"vacuum_step_hafnia_less_silica_eV": -2.305, "slab_gap_eV": 4.265}, "structure_from_the_learned_potentials": {"cell_angstrom": [10.5, 10.5, 29.0], "elements": "O O O O Si O O Si O O O Si O O Si O O Si O O O O O O O O O O Si O Si O Si O O Si O Si O O O O Si O Si O O Si O O Si Si Si O O Si O O O O O Si Si O Si Si O Si Si Si O O O O O O O O O O O Hf Hf O Hf Hf O O O O O O O O O O O O O Hf O Hf O Hf O O O Hf O O O O Hf O O O O O Hf O Hf O Hf Hf Hf Hf Hf Hf Hf Hf O O O Hf Hf O O Hf O O O Hf O Hf O In O O O Ge O In In In O O O In O O O In O O Ge", "tags": "101111010100111100110011010010011000100010010101010101110000000101001001112111112221212111222121222222121211122211112212112111112122122222221112111111111111111111111", "positions_angstrom": [[1.2, 1.97, 9.894], [8.316, 8.392, 5.411], [1.933, 5.097, 13.967], [1.703, 0.561, 12.035], [1.082, 1.987, 11.538], [7.873, 6.123, 12.406], [6.318, 6.711, 5.232], [1.396, 4.758, 12.455], [1.421, 1.264, 5.486], [6.319, 0.553, 10.347], [6.534, 1.057, 5.911], [5.37, 5.598, 5.924], [5.197, 8.827, 10.03], [4.222, 4.974, 9.513], [7.695, 10.314, 10.867], [10.093, 2.332, 12.014], [9.181, 1.003, 5.552], [1.27, 0.757, 8.783], [4.341, 8.805, 18.386], [8.75, 0.982, 10.458], [0.269, 9.429, 5.687], [5.67, 9.144, 5.719], [7.53, 2.982, 11.762], [3.296, 7.368, 9.19], [2.613, 5.385, 7.527], [4.546, 4.14, 12.081], [7.86, 4.992, 8.088], [8.038, 2.604, 7.269], [3.905, 5.222, 11.085], [3.978, 0.631, 5.687], [2.709, 4.539, 6.143], [9.285, 6.14, 10.09], [4.015, 7.898, 10.566], [3.137, 3.019, 6.44], [5.168, 0.045, 7.984], [8.206, 8.943, 8.311], [1.372, 9.909, 9.675], [0.126, 0.5, 6.07], [1.202, 4.577, 5.55], [2.591, 0.856, 7.856], [1.886, 3.197, 12.274], [9.595, 8.329, 7.732], [6.825, 8.054, 5.993], [4.623, 6.669, 11.427], [2.78, 1.459, 6.355], [3.702, 0.428, 10.279], [8.992, 4.563, 5.749], [9.333, 6.302, 11.727], [10.44, 6.802, 5.758], [2.318, 5.494, 11.338], [10.389, 5.257, 6.231], [2.417, 10.133, 10.916], [3.793, 6.082, 8.368], [7.66, 9.823, 12.388], [9.269, 3.556, 9.783], [6.617, 2.295, 16.492], [3.939, 5.173, 5.255], [8.042, 10.459, 7.746], [7.034, 8.044, 7.622], [0.086, 0.824, 7.682], [4.993, 6.322, 7.324], [9.786, 8.22, 6.117], [7.77, 4.099, 6.739], [8.08, 9.031, 9.902], [9.235, 4.966, 8.958], [5.08, 10.393, 9.598], [6.305, 4.276, 6.08], [5.329, 0.082, 6.361], [8.838, 2.521, 10.979], [7.97, 1.132, 6.634], [10.423, 5.112, 7.866], [2.925, 8.704, 11.456], [5.449, 3.402, 16.762], [10.192, 3.649, 20.029], [5.776, 7.096, 23.714], [9.987, 7.064, 20.103], [2.564, 5.04, 18.9], [4.767, 3.579, 19.984], [4.643, 0.145, 20.142], [4.665, 6.98, 20.153], [8.538, 1.845, 21.951], [1.818, 8.842, 23.34], [4.405, 0.093, 22.241], [7.092, 1.504, 17.855], [9.652, 3.595, 22.241], [6.263, 5.452, 19.666], [5.817, 5.339, 21.758], [7.856, 5.677, 17.628], [2.872, 4.212, 16.264], [5.615, 4.667, 14.374], [8.218, 7.091, 23.766], [2.966, 0.092, 23.764], [3.29, 5.343, 21.952], [2.688, 7.251, 16.525], [0.525, 7.094, 23.712], [1.817, 0.035, 19.936], [5.776, 3.592, 23.716], [0.568, 8.841, 21.755], [2.966, 3.592, 23.768], [1.818, 5.342, 23.34], [8.217, 0.092, 23.764], [7.07, 8.841, 23.341], [9.68, 1.809, 18.157], [1.819, 1.84, 23.34], [7.17, 9.022, 17.852], [0.567, 5.343, 21.754], [9.81, 0.069, 20.066], [0.558, 8.851, 19.538], [5.032, 5.583, 17.978], [3.289, 1.844, 21.952], [8.54, 8.842, 21.951], [8.538, 5.343, 21.95], [8.436, 7.631, 16.82], [4.576, 1.654, 18.175], [2.172, 2.186, 18.495], [0.027, 4.934, 17.785], [8.217, 3.594, 23.768], [5.816, 1.834, 21.758], [3.525, 6.924, 18.461], [0.566, 1.834, 21.756], [3.688, 3.554, 18.011], [6.881, 7.236, 15.54], [7.069, 1.841, 23.342], [6.027, 8.796, 19.615], [3.29, 0.143, 18.546], [0.716, 5.515, 19.649], [0.6, 1.746, 19.63], [8.852, 3.774, 18.037], [4.404, 3.594, 22.244], [5.962, 1.838, 19.648], [2.966, 7.092, 23.766], [5.817, 8.84, 21.758], [1.88, 7.327, 19.519], [9.655, 0.093, 22.239], [7.069, 5.342, 23.342], [3.289, 8.842, 21.951], [0.526, 3.594, 23.71], [4.404, 7.094, 22.241], [5.776, 0.094, 23.714], [0.525, 0.093, 23.712], [7.355, 3.668, 19.439], [8.471, 0.03, 18.448], [1.685, 9.466, 17.738], [9.655, 7.093, 22.239], [10.144, 6.829, 15.754], [10.249, 8.252, 14.136], [3.537, 10.3, 16.295], [3.649, 1.773, 14.281], [4.993, 9.559, 14.092], [4.564, 0.494, 14.934], [7.925, 3.266, 16.259], [3.712, 3.797, 14.239], [1.281, 5.569, 16.011], [6.304, 5.332, 16.167], [10.345, 5.095, 12.274], [8.664, 9.042, 15.241], [7.161, 0.076, 19.945], [6.599, 4.553, 12.554], [9.667, 8.891, 18.034], [1.482, 9.169, 14.671], [6.168, 1.158, 15.441], [6.926, 8.94, 14.076], [10.004, 7.68, 12.24], [7.153, 7.159, 19.83], [2.289, 8.973, 16.149]]}, "structure_after_r2SCAN": {"cell_angstrom": [10.5, 10.5, 29.0], "elements": "O O O O Si O O Si O O O Si O O Si O O Si O O O O O O O O O O Si O Si O Si O O Si O Si O O O O Si O Si O O Si O O Si Si Si O O Si O O O O O Si Si O Si Si O Si Si Si O O O O O O O O O O O Hf Hf O Hf Hf O O O O O O O O O O O O O Hf O Hf O Hf O O O Hf O O O O Hf O O O O O Hf O Hf O Hf Hf Hf Hf Hf Hf Hf Hf O O O Hf Hf O O Hf O O O Hf O Hf O In O O O Ge O In In In O O O In O O O In O O Ge", "tags": "101111010100111100110011010010011000100010010101010101110000000101001001112111112221212111222121222222121211122211112212112111112122122222221112111111111111111111111", "positions_angstrom": [[1.214, 1.954, 9.901], [8.316, 8.392, 5.411], [2.298, 5.069, 13.786], [1.683, 0.503, 12.026], [1.087, 1.941, 11.535], [8.075, 6.436, 12.416], [6.318, 6.711, 5.232], [1.539, 4.714, 12.389], [1.421, 1.264, 5.486], [6.353, 0.514, 10.37], [6.534, 1.057, 5.911], [5.37, 5.598, 5.924], [5.225, 8.802, 10.012], [4.323, 4.953, 9.431], [7.794, 10.363, 10.808], [10.1, 2.306, 12.005], [9.181, 1.003, 5.552], [1.27, 0.757, 8.783], [5.096, 8.75, 18.024], [8.76, 1.074, 10.327], [0.269, 9.429, 5.687], [5.67, 9.144, 5.719], [7.619, 3.173, 11.665], [3.295, 7.343, 9.216], [2.613, 5.385, 7.527], [4.72, 4.102, 11.923], [7.86, 4.992, 8.088], [8.038, 2.604, 7.269], [3.988, 5.171, 10.986], [3.978, 0.631, 5.687], [2.709, 4.539, 6.143], [9.314, 6.134, 10.096], [4.049, 7.881, 10.563], [3.137, 3.019, 6.44], [5.168, 0.045, 7.984], [8.206, 8.943, 8.311], [1.393, 9.9, 9.665], [0.126, 0.5, 6.07], [1.202, 4.577, 5.55], [2.591, 0.856, 7.856], [1.926, 3.127, 12.257], [9.595, 8.329, 7.732], [6.825, 8.054, 5.993], [4.673, 6.626, 11.389], [2.78, 1.459, 6.355], [3.734, 0.397, 10.296], [8.992, 4.563, 5.749], [9.558, 6.412, 11.689], [10.44, 6.802, 5.758], [2.392, 5.376, 11.184], [10.389, 5.257, 6.231], [2.442, 10.104, 10.904], [3.793, 6.082, 8.368], [7.984, 9.945, 12.323], [9.392, 3.569, 9.747], [7.347, 2.225, 16.071], [3.939, 5.173, 5.255], [8.042, 10.459, 7.746], [7.034, 8.044, 7.622], [0.086, 0.824, 7.682], [4.993, 6.322, 7.324], [9.786, 8.22, 6.117], [7.77, 4.099, 6.739], [8.124, 9.036, 9.897], [9.235, 4.966, 8.958], [5.112, 10.376, 9.598], [6.305, 4.276, 6.08], [5.329, 0.082, 6.361], [8.895, 2.57, 10.925], [7.97, 1.132, 6.634], [10.423, 5.112, 7.866], [2.957, 8.678, 11.458], [6.156, 3.308, 16.353], [10.976, 3.584, 19.675], [6.616, 7.054, 23.329], [10.77, 7.018, 19.73], [3.313, 4.984, 18.559], [5.546, 3.536, 19.617], [5.449, 0.085, 19.766], [5.49, 6.936, 19.768], [9.379, 1.803, 21.567], [2.659, 8.8, 22.956], [5.245, 0.051, 21.856], [7.89, 1.516, 17.457], [10.493, 3.553, 21.856], [7.078, 5.427, 19.247], [6.657, 5.297, 21.373], [8.519, 5.547, 17.338], [3.494, 4.131, 15.982], [5.899, 4.843, 14.127], [9.058, 7.049, 23.382], [3.806, 0.05, 23.38], [4.13, 5.301, 21.568], [3.432, 7.204, 16.199], [1.366, 7.052, 23.328], [2.605, -0.006, 19.586], [6.616, 3.55, 23.331], [1.409, 8.799, 21.371], [3.807, 3.55, 23.384], [2.658, 5.3, 22.956], [9.058, 0.05, 23.38], [7.911, 8.799, 22.957], [10.473, 1.762, 17.751], [2.659, 1.798, 22.956], [7.884, 9.063, 17.474], [1.407, 5.301, 21.369], [10.602, 0.039, 19.68], [1.34, 8.813, 19.16], [5.748, 5.479, 17.627], [4.13, 1.802, 21.567], [9.381, 8.8, 21.567], [9.378, 5.301, 21.566], [9.114, 7.572, 16.574], [5.363, 1.603, 17.828], [2.956, 2.121, 18.141], [0.72, 4.859, 17.444], [9.058, 3.552, 23.383], [6.657, 1.792, 21.374], [4.29, 6.869, 18.116], [1.406, 1.792, 21.372], [4.446, 3.494, 17.666], [7.538, 7.126, 15.334], [7.91, 1.799, 22.958], [6.797, 8.793, 19.221], [4.064, 0.102, 18.193], [1.474, 5.458, 19.281], [1.378, 1.7, 19.246], [9.556, 3.671, 17.634], [5.244, 3.552, 21.86], [6.762, 1.811, 19.268], [3.807, 7.05, 23.381], [6.658, 8.798, 21.373], [2.645, 7.271, 19.147], [10.495, 0.051, 21.854], [7.91, 5.3, 22.958], [4.13, 8.8, 21.566], [1.366, 3.552, 23.325], [5.245, 7.052, 21.857], [6.617, 0.052, 23.329], [1.366, 0.051, 23.328], [8.129, 3.584, 19.102], [9.25, 0.01, 18.056], [2.424, 9.424, 17.398], [10.495, 7.051, 21.854], [10.82, 6.861, 15.533], [10.908, 8.311, 13.936], [4.26, 10.286, 15.979], [4.351, 1.663, 13.904], [5.599, 9.35, 13.866], [5.29, 0.39, 14.557], [8.621, 3.244, 15.821], [4.139, 3.686, 13.996], [1.938, 5.573, 15.783], [6.962, 5.225, 15.809], [10.493, 5.16, 12.292], [9.25, 8.958, 14.99], [7.966, 0.069, 19.566], [6.753, 4.842, 12.292], [10.393, 8.842, 17.707], [2.195, 9.128, 14.376], [6.88, 1.064, 15.07], [7.525, 8.578, 13.754], [10.334, 7.759, 12.087], [7.955, 7.157, 19.353], [3.061, 8.932, 15.82]]}, "run_times": ["melt and quench of 2 cells with the learned potential PET-MAD, 64 runs (165 atoms): 2,403 to 6,592 s each on 4 vCPUs (AMD EPYC, Intel Xeon).", "r²SCAN relaxation, 128 runs (165 atoms): 144 to 1,420 s each on 16 vCPUs (AMD EPYC, Intel Xeon).", "HSE06 single point, 4 runs (165 atoms): 436 to 690 s each on 16 vCPUs (AMD EPYC, Intel Xeon)."]}